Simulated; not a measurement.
{"formula": "Na4ScRh3O8", "space_group": "R-3m", "property": "relaxed structure and formation energy", "method": {"name": "r²SCAN", "program": "dft", "known_error": "On oxides and halides in our tests, it missed measured formation enthalpies by 0.07 eV per atom and volumes by 1% on average. Its competing phases and elements may have used any of our builds. Put on one zero, their energies agreed within 0.13 meV per atom in nine of ten, but about one magnetic run in fifty ended in another state."}, "notes": ["A learned potential took the relaxation's first steps, and DFT finished it. No distortion of lower symmetry was looked for, except any that an order of spins or orbitals brings, so the crystal may be unstable against one.", "The hull is built from a list of measured and predicted phases of these elements, in the same method. Most of those were relaxed by a learned potential and then loosely by DFT, which in a few left the potential's cell as it was.", "In our tests the cohesive energies of 22 transition metals missed by 0.4 eV per atom on average, and a compound carries its elements' errors in proportion.", "A label such as Na1 counts that element's sites, in the structure's order.", "The formation energy is relative to bcc Na, hcp Sc (ferromagnetic in r²SCAN, unlike the real metal; the moments lower that metal by about 40 meV per Sc atom), fcc Rh and O₂ molecules.", "Our list of phases has no other structure of this formula, so none was compared.", "In our tests on compounds of Rh, Ir, Pd, Pt or Au with oxygen or a halogen, the gap in r²SCAN was typically 30 to 50% narrower than HSE06's, which may itself be too wide."], "caution": "Some of these results are doubtful; see the notes after them.", "structure": {"cell": {"a": 6.176, "c": 15.848}, "sites": [["Na", "3a", 0, 0, 0], ["Na", "9e", 0.5, 0, 0], ["Sc", "3b", 0, 0, 0.5], ["Rh", "9d", 0.5, 0, 0.5], ["O", "6c", 0, 0, 0.2321], ["O", "18h", 0.1648, 0.8352, 0.0967]], "relaxed_in": "r²SCAN", "before_relaxation": {"source": "a calculated one from the Alexandria database", "space_group": "R-3m", "cell": {"a": 6.264, "c": 16.09}, "sites": [["Na", "3a", 0, 0, 0], ["Na", "9e", 0.5, 0, 0], ["Sc", "3b", 0, 0, 0.5], ["Rh", "9d", 0.5, 0, 0.5], ["O", "6c", 0, 0, 0.2313], ["O", "18h", 0.1653, 0.8347, 0.0969]]}}, "values": {"formation_energy_eV_per_atom": -1.781, "energy_above_hull_meV_per_atom": 10, "cohesive_energy_eV_per_atom": 4.74, "band_gap_eV": 1.64, "density_g_per_cm3": 5.46, "volume_Å3_per_atom": 10.91, "magnetic_order": "none", "dimensions_of_bonding": 3, "is_polar": false, "nearest_neighbours_Å": {"Rh–O": 2.06, "Sc–O": 2.12, "Na–O": 2.34}, "neighbours": {"Na1": "6 O at 2.34 Å [NaO₆ octahedron, angles 82 to 98°]", "Na2": "6 O (4 at 2.36 and 2 at 2.40 Å) [NaO₆ octahedron, angles 81 to 99°]", "Sc": "6 O at 2.12 Å [ScO₆ octahedron, angles 85 to 95°]", "Rh": "6 O (2 at 2.06 and 4 at 2.09 Å) [RhO₆ octahedron, angles 84 to 96°]", "O1": "3 Rh at 2.06 Å and 3 Na at 2.40 Å", "O2": "2 Rh at 2.09 Å, 1 Sc at 2.12 Å and 3 Na (1 at 2.34 and 2 at 2.36 Å)"}, "shortest_distances_of_other_pairs_Å": {"Na–Na": 3.09, "Sc–Rh": 3.09, "Rh–Rh": 3.09, "Na–Sc": 3.19, "Na–Rh": 3.19}, "lowest_mixture_of_other_formulas": [{"formula": "NaRhO2", "space_group": "R-3m", "share_of_atoms": 0.75, "formation_energy_eV_per_atom": -1.351, "structure_is_from": "the Materials Project"}, {"formula": "NaScO2", "space_group": "R-3m", "share_of_atoms": 0.25, "formation_energy_eV_per_atom": -3.114, "structure_is_from": "the Materials Project"}], "energy_above_that_mixture_meV_per_atom": 10}, "notes_on_the_results": {"notes": ["Through its 6 O, Na1 shares edges with 6 Na and 6 Rh, and corners with 6 Sc. Through its 6 O, Na2 shares edges with 6 Na, 2 Sc and 4 Rh, and corners with 6 Rh. Through its 6 O, Sc shares edges with 6 Na and 6 Rh, and corners with 6 Na. Through its 6 O, Rh shares edges with 6 Na, 2 Sc and 4 Rh, and corners with 6 Na.", "No moments survive from a start with parallel spins.", "Whether the band gap is direct is left open, since the calculated cell is nearly 4 copies of a smaller one, whose bands it folds together."]}, "run_times": {"relaxation_and_ground_state": ["The learned potential PET-MAD, first guess at the structure, which DFT may not use (16 atoms): 14 s on 4 vCPUs (Intel Xeon).", "r²SCAN single point, 2 runs (16 atoms): 16 s (4×4×4 k-mesh, spin-polarised) and 19 s (6×6×6 k-mesh) on 4 vCPUs (Intel Xeon).", "r²SCAN relaxation (16 atoms, 4×4×4 k-mesh, 6 steps): 20 s on 4 vCPUs (Intel Xeon).", "r²SCAN single point with band energies, 3 runs (16 atoms, 4×4×4 k-mesh): from 12 s (bands at 28 k-points) to 22 s (bands at 60 k-points) on 4 vCPUs (Intel Xeon), summing to 47 s.", "Together these used 7.7 vCPU-minutes."]}}